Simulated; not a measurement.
{"formula": "CaInSn", "space_group": "P2_1/c", "property": "Mössbauer parameters", "of": {"nucleus": "119Sn"}, "method": {"name": "r²SCAN", "program": "dft", "known_error": "In our tests its isomer shifts missed 27 measured ones by 0.12 mm/s on average, and its splittings were typically a quarter off, and too large for tin(II)."}, "notes": ["The parameters are for atoms at rest. Velocities are for the γ ray of 23.87 keV. The splitting has the sign of eQVzz, for the excited level's tabulated quadrupole moment Q of −132 mb (Stone, IAEA, INDC(NDS)-0833, 2021).", "The isomer shift is against CaSnO₃ or SnO₂, from the density at the nucleus by a straight line that is fitted to the measured shifts of 27 sites. How well it ranks similar crystals hasn't been tested.", "Spin–orbit coupling is left out, which can move the gradients at and beside In and Sn. In our tests it moved some heavy elements' by next to nothing, and Bi's in Bi₂Se₃ by over half."], "caution": "The crystal's structure or ground state is in some doubt; see the notes after the results.", "values": {"sites": {"Sn": {"isomer_shift_mm_per_s": 2.09, "quadrupole_splitting_mm_per_s": -0.94, "Vzz_1e21_V_per_m2": 10.7, "asymmetry": 0.65, "Vzz_axis": "at 45° to its shortest bond (to In)"}}}, "structure": {"cell": {"a": 6.265, "b": 7.865, "c": 7.902, "beta": 116.23}, "sites": [["Ca", "4e", 0.2379, 0.2033, 0.3812], ["In", "4e", 0.2277, 0.5874, 0.5451], ["Sn", "4e", 0.3095, 0.5736, 0.2037]], "relaxed_in": "r²SCAN", "starting_structure": "a calculated one from the Alexandria database"}, "ground_state": {"method": "r²SCAN", "program": "dft", "energy_above_hull_meV_per_atom": 76, "magnetic_order": "none"}, "notes_on_the_results": {"notes": ["By Löwdin's projections, Sn's valence shell holds 1.39 s and 3.01 p electrons, of which the p orbital along the axis of Vzz holds 0.88 electrons, and the two across it 1.06 each on average. These counts move charge from anions to cations, so they compare only between sites with like neighbours, and to about 0.03 electron. In our tests an imbalance of under 0.2 electron followed the gradient poorly. In a few test crystals an s electron was worth about +3.6 mm/s of shift, and a p electron −0.4.", "The remaining notes are on the crystal's structure and ground state.", "The crystal's relaxation moved far from the starting structure.", "Another structure of this formula, one built by analogy with a form of CaGaSn, in space group P6_3/mmc, lies 59 meV per atom below the crystal."]}, "run_times": {"this_property": ["r²SCAN single point with electric field gradients, 2 runs (12 atoms): 11 s (560 k-points) and 14 s (280 k-points) on 16 vCPUs.", "r²SCAN single point (12 atoms, 280 k-points): 11 s on 16 vCPUs (AMD EPYC).", "Together these used 9.6 vCPU-minutes."]}}